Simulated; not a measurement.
{"formula": "Sc8CTe3Se3", "space_group": "R-3m", "property": "orbital make-up of the electronic states", "method": {"name": "r²SCAN, with Löwdin's projections of the states", "program": "our DFT code", "known_error": "In our tests on 61 crystals, our DFT code and VASP agreed within 0.05 eV on a centre and 1 point on a share nine times in ten, but another choice of orbitals often changes a share by 10 to 60% of itself, and typically moves a centre by 0.1 eV, or by 0.3 for an early metal's d and 0.7 for a metal's p."}, "notes": ["Our DFT code projects the states on free atoms' orbitals, made orthogonal by Löwdin's method, and our own script averages over energy, so counts and shares are approximate.", "A shell's centre is the mean energy of the middle 80% of its filled states, over all its element's atoms, and its marks are the means around their 10% and 90% points. Its count includes its share of the bonds, so a formally empty shell has one too.", "Energies are from the Fermi level, and states are counted down to −17 eV. A shell may have gaps between its marks, so its centre is a mean and needn't be a level. Weight in a distant band can pull a mark far out, and the centre too.", "Densities of states are of both spins, and are converged to about 5%, except beside narrow peaks and in dips. Those at the Fermi level are averaged over about 0.1 eV, so beside a steep edge they take in its tail.", "The rest of the states lies in shells that aren't named, such as most elements' outer s, or in no orbital, as between the atoms. Most metals' empty p shells aren't projected on, so their neighbours' counts and shares take in part of that weight.", "The d shell of Sc is wide enough to take in part of the neighbours' states, so its weight in the filled states and at the Fermi level can be too high.", "These states are calculated without spin–orbit coupling, which would split Se 4p and Te 5p."], "structure": {"cell": {"a": 7.783, "c": 20.006}, "sites": [["Sc", "6c", 0, 0, 0.264], ["Sc", "18h", 0.1404, 0.8596, 0.0628], ["C", "3a", 0, 0, 0], ["Te", "9d", 0.5, 0, 0.5], ["Se", "9e", 0.5, 0, 0]], "relaxed_in": "r²SCAN", "starting_structure": "a calculated one from the Alexandria database"}, "values": {"filled_shells": {"Sc 3d": {"electrons_per_atom": 2.0, "centre_eV": -2.57, "lower_mark_eV": -7.6, "upper_mark_eV": -0.2}, "C 2p": {"electrons_per_atom": 3.5, "centre_eV": -3.06, "lower_mark_eV": -3.9, "upper_mark_eV": -2.8}, "Te 5s": {"electrons_per_atom": 1.7, "centre_eV": -12.49, "lower_mark_eV": -12.9, "upper_mark_eV": -11.7}, "Te 5p": {"electrons_per_atom": 4.7, "centre_eV": -4.07, "lower_mark_eV": -5.7, "upper_mark_eV": -2.6}, "Se 4p": {"electrons_per_atom": 4.7, "centre_eV": -5.18, "lower_mark_eV": -6.3, "upper_mark_eV": -3.8}}, "states_at_the_fermi_level_per_eV_per_atom": 0.53, "mean_states_per_eV_per_atom_in_ranges_from_the_fermi_level": {"−1.5 to 0 eV": 0.35, "−0.3 to 0 eV": 0.74, "0 to 0.3 eV": 0.38, "0 to 1.5 eV": 0.92}, "shares_at_the_fermi_level_percent": {"Sc 3d": 86, "Te 5p": 2, "Se 4p": 1, "the rest": 10}, "states_at_the_fermi_level_per_eV_per_atom_of_its_element": {"Sc 3d": 0.86, "C 2p": 0.015, "Te 5s": 0.005, "Te 5p": 0.046, "Se 4p": 0.036}}, "ground_state": {"method": "r²SCAN", "program": "our DFT code", "energy_above_hull_meV_per_atom": 80, "magnetic_order": "none"}, "notes_on_the_results": {"notes": ["Within 1.5 eV of the Fermi level the density of states, per eV and atom and averaged over about 0.1 eV, is highest (1.78) at the upper end of that range. Unaveraged, it is under 0.002, as in a gap or a very light band, from about −2.07 to −1.32 eV."]}, "run_times": {"this_property": ["Our DFT code, r²SCAN single point with density of states (15 atoms, 6×6×6 k-mesh, 11×11×11 k-mesh for the density of states): 37 s on 16 vCPUs (AMD EPYC)."]}}